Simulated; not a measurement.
{"fragment": "Si2H6", "formula": "Si2H6", "covered_by": "F*, 12 in the cell, or 12.3 a nm²", "face": "CsCl-type RuSi(110)", "about": "Part of a network of reactions for the thermal atomic layer deposition of RuSi on itself. The slab was cut from the crystal at rev-vdW-DF2's lattice (a = 2.931 Å), and is 6.3 Å thick, with its lowest 50% of atoms held and Ru and Si outermost. In rev-vdW-DF2 it had the lowest surface energy of 8 endings of 5 low-index faces that aren't polar, each in its smallest cell, at chemical potentials midway between those of the film's equilibria with its two neighbouring solids. In rev-vdW-DF2's tests of this slab with Cl, CO and an adatom, a finer k-mesh than the energies' moved an energy of adsorption by up to 0.03 eV (1.5%), a wider cell (where the site was the same) by 0.02 eV (1.1%), and more held layers by 0.04 eV (2.2%), where the percentages are of those energies' mean size. The film is taken to be this form of the crystal, though it may grow in another, or be amorphous.", "method": "Plane-wave PAW DFT in our DFT code. rev-vdW-DF2 made the structures and vibrations, from starts that learned potentials proposed, and r²SCAN+rVV10, optB88-vdW and RPBE are single points on those structures. optB88-vdW is close kin to rev-vdW-DF2, so their agreement shows little. RPBE has no dispersion, so it binds large fragments too weakly, to the slab and to each other. A star marks what is adsorbed. Energies are electronic, with no zero-point energy unless they say so. PET-MAD ran with D3 dispersion. The slab is Ru32Si32, with its lowest 32 atoms held, in a cell of 0.97 nm² by 25 Å, with a dipole correction. Its k-mesh is 2×2 shifted for structures and 3×3 for energies, which are extrapolated from a Gaussian smearing of 0.2 eV. Each energy had a search for lower electronic states. rev-vdW-DF2's also tested for a magnet, and the other methods have spin only where it found one. In a bond or a structure the slab's atoms are marked (s) and the layer's (l), and z is from the slab's highest atom under the layer alone. Atoms count as bonded within 1.22 times the sum of their covalent radii plus 0.1 Å, and hollows of different stacking aren't told apart. Wavenumbers are with the slab held still, so by the reduced mass the stretch of a bond to one of its atoms is too low, by up to about half where that atom is much the lighter. The layer is held still too, so the stretch of a heavy atom's bond to one of its light atoms can be several times too low. The layer's copies are spectators, and whatever the equation names is added to them. Every structure has that same count, which stay whole on the slab but are arranged anew, and its energy is taken against the layer alone, as its own search arranged it, which needn't be the lowest way. What is added can squeeze the spectators into the rest of a small cell, which can cost more than on a wide face at this coverage. Only a metal atom that is added, bare or in a complex, may bond to spectators, and not if one of its ligands is their like. Any other bond to one counts as another species, and so as another step. Whether such a layer would form, or last at a process's temperature, isn't tested here.", "the_layer_alone_in_rev-vdW-DF2": {"copies_by_their_bonds": {"F to 1 Si": 10, "F to 1 Ru and 1 Si": 2}, "it_rebuilds_the_face": "It moves atoms of the slab by up to about 1.7 Å."}, "known_errors": ["Against 9 binding energies of H, O and small molecules on Ru, Rh and Ir, derived from measurements, the mean absolute error was 0.33 eV (29% of the mean size) in rev-vdW-DF2, 0.49 (43%) in r²SCAN+rVV10, 0.33 (29%) in optB88-vdW and 0.29 (25%) in RPBE. In rev-vdW-DF2, all of them were too strong. RPBE's error is mostly that of NH₃ and two alkanes, which it binds too weakly or not at all. In rev-vdW-DF2, 7 differences between them of over 0.2 eV (0.61 on average) were 25% off, and 100% had the right sign. So rev-vdW-DF2 missed our pass mark (0.2 eV and 25%, with differences under 50% off and 85% right in sign). Trends between faces are barely tested. No measured case had a halogen, a precursor or a large ligand, or was on Mo or a compound.", "That check is of clean faces. Among spectators only two values were checked, water's binding among O on Ru and CO's barrier to burning among O on Rh (with 0.44 of a layer, against the measured 0.5), and the mean absolute error was 0.18 eV (20% of the mean size) in rev-vdW-DF2, 0.33 (37%) in r²SCAN+rVV10, 0.18 (21%) in optB88-vdW and 0.27 (30%) in RPBE. These are too few for a pass.", "A lower arrangement may exist. A fragment that is no step's reactant has seldom had such a start.", "Of 161 random states and tops on covered faces, a search twice as long from another seed found one lower by over 0.1 eV for 29 (18%), by 1.12 eV at most, and only a higher one for 25. It found one for 1 of the 2 that had none.", "In 14 random cases with no spin in the narrower cells, VASP's r²SCAN+rVV10 gave the saddles' heights over their two ends within 0.008 eV of this program's on average (1.0% of their mean size), and 0.04 eV at worst."], "search": "The learned potential PET-MAD relaxed 112 starts, and then 96 changes to the lowest. The starts brought the free molecule down onto the layer or into a hole in it, or took its poses from the clean face, so a lower form may lie behind a barrier. Some were set aside, as it broke up (25 starts); one of the slab's atoms left its site (15 starts); a spectator rose out of contact with the slab (8 starts); it bonded to a spectator (3 starts). Another learned potential relaxed the lowest again. DFT relaxed 5 of the proposed structures.", "reaction": "Si2H6(g) → Si2H6*", "its_energy_eV": {"covered": {"rev-vdW-DF2": -0.46, "r²SCAN+rVV10": -0.46, "optB88-vdW": -0.59, "RPBE": 0.2, "range": "0.79 eV, 185% of their mean size (0.13 eV without RPBE)", "signs": "differ, but only by RPBE's"}}, "in_rev-vdW-DF2": {"bonded": "no bond to the slab", "bonded_on_the_clean_face": "Si to 2 Ru (×2); H to 1 Ru (×2)", "bonds_to_the_slab_Å": "none, and the nearest contact is 2.52 Å", "own_bonds_Å": {"Si1–H2": 1.49, "Si1–H3": 1.49, "Si1–H4": 1.49, "Si1–Si5": 2.35, "Si5–H6": 1.5, "Si5–H7": 1.49, "Si5–H8": 1.52}, "bader_charge_e": 0.09, "bader_charges_e": {"Si1": 2.06, "H2": -0.63, "H3": -0.63, "H4": -0.64, "Si5": 1.83, "H6": -0.63, "H7": -0.62, "H8": -0.64}, "work_function_eV": {"the_layer_alone": 6.86, "with_it": 6.44}, "wavenumbers_cm-1": "30 49 61 63 87 106 149 388 396 420 610 615 802 869 893 898 917 922 1993 2125 2152 2167 2169 2192", "to_the_nearest_spectators_Å": ["H8–F(l) 2.73", "H3–F(l) 2.84", "H2–F(l) 3.15"]}, "notes": ["Si2H6* is bound differently on the clean face (Si to 2 Ru (×2); H to 1 Ru (×2)), so the two faces' values are of unlike states."], "doubts": ["Some of these results are doubtful; see the notes after them."], "notes_on_the_results": {"doubts": ["Si2H6*, with the layer, moves an atom of the slab by about 2.19 Å, so it doesn't simply lie on the face as that was cut.", "In rev-vdW-DF2 1 of 5 starts of Si2H6* didn't stay as they were. The lowest of those moved an atom of the surface by 2.3 Å, 0.16 eV above the given state.", "On PET-MAD 45 of 112 starts of Si2H6* broke up, so it may split where it reaches the slab, as most of those starts put it in a ready hole in the layer. Its state is only the lowest that stayed whole.", "On PET-MAD 32 of 40 starts of Si2H6* on the clean face broke up, so it may split as it lands. Its state is only the lowest that stayed whole."]}, "run_times": ["a search for a fragment's layers with the learned potential PET-MAD (84 atoms): 1,757 s on 16 vCPUs (AMD EPYC).", "anneals by molecular dynamics, and relaxations with a learned potential, and not DFT (76 atoms): 115 s on one shared H100.", "relaxations with a learned potential, and not DFT, 2 runs (76 to 84 atoms): 2 to 3 s each on one shared H100.", "rev-vdW-DF2 relaxation of a slab in our DFT code, 10 runs (76 to 84 atoms): 40 to 237 s each on 16 vCPUs (AMD EPYC, Intel Xeon).", "rev-vdW-DF2 single point on a slab in our DFT code, with a search for lower electronic states, 10 runs (76 to 84 atoms): 19 to 651 s each on 16 vCPUs (AMD EPYC, Intel Xeon).", "a search for a fragment's poses with the learned potential PET-MAD (72 atoms): 243 s on 16 vCPUs (AMD EPYC).", "a search for a fragment's poses among spectators with the learned potential PET-MAD (84 atoms): 1,429 s on 16 vCPUs (AMD EPYC).", "r²SCAN+rVV10 single point on a slab in our DFT code, with a search for lower electronic states, 5 runs (76 to 84 atoms): 97 to 379 s each on 16 vCPUs (AMD EPYC, Intel Xeon).", "optB88-vdW single point on a slab in our DFT code, with a search for lower electronic states, 5 runs (76 to 84 atoms): 36 to 185 s each on 16 vCPUs (AMD EPYC, Intel Xeon).", "RPBE single point on a slab in our DFT code, with a search for lower electronic states, 5 runs (76 to 84 atoms): 21 to 43 s each on 16 vCPUs (AMD EPYC, Intel Xeon).", "rev-vdW-DF2 force constants of an adsorbate by finite differences in our DFT code, 2 runs (84 atoms): 208 to 683 s each on 16 vCPUs (AMD EPYC, Intel Xeon).", "rev-vdW-DF2 relaxation with a molecule's height held in our DFT code, with the learned potential PET-MAD choosing the steps (84 atoms): 216 s on 16 vCPUs (Intel Xeon)."]}